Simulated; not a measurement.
{"formula": "BaMn2O3", "space_group": "Immm", "property": "electric field gradients and quadrupole couplings", "method": {"name": "r²SCAN+U (U = 1.7 eV on Mn)", "program": "dft", "known_error": "In our tests on 74 crystals, none a known magnet or with a U, 83 quadrupole couplings lay typically 10% from the measured ones, but small ones can be far off, and in four salts with nearly degenerate d orbitals Fe's Mössbauer splittings were mostly 1.6 to 3 times too large."}, "notes": ["The gradients are for atoms at rest. Vzz is the tensor's principal value of largest size. A coupling is the size of eQVzz/h, for the isotope's tabulated quadrupole moment Q (Stone, IAEA, INDC(NDS)-0833, 2021). A site's number counts its element's sites in the structure's order.", "The gradients are those of the magnetic state, whose order, uneven filling of the orbitals or slight distortion can give a site a gradient or an asymmetry that the structure's symmetry forbids. Where it makes a site's atoms differ, the largest is given. An NQR line leaves out the hyperfine field of that order, which would split it.", "The remaining notes are on the crystal's structure and ground state.", "In our tests on oxides of divalent Mn or Ni, the gap in r²SCAN with a U was mostly too narrow, by up to 1.8 eV.", "r²SCAN+U can choose the wrong magnetic order, or give one to a crystal that really has none."], "caution": "The crystal's structure or ground state is in some doubt; see the notes after the results.", "values": {"sites": {"Ba": {"Vzz_1e21_V_per_m2": 5.51, "asymmetry": 0.28, "isotope": "137Ba", "quadrupole_coupling_size_MHz": 31.4, "highest_NQR_line_MHz": 15.9}, "Mn": {"Vzz_1e21_V_per_m2": 2.36, "asymmetry": 0.36, "Vzz_axis": "along a", "isotope": "55Mn", "quadrupole_coupling_size_MHz": 18.8, "highest_NQR_line_MHz": 5.51}, "O1": {"Vzz_1e21_V_per_m2": 4.23, "asymmetry": 0.32, "isotope": "17O", "quadrupole_coupling_size_MHz": 2.62, "highest_NQR_line_MHz": 0.77}, "O2": {"Vzz_1e21_V_per_m2": -0.83, "asymmetry": 0.33, "isotope": "17O", "quadrupole_coupling_size_MHz": 0.512, "highest_NQR_line_MHz": 0.15}}}, "structure": {"cell": {"a": 3.546, "b": 4.381, "c": 10.973}, "sites": [["Ba", "2a", 0, 0, 0], ["Mn", "4i", 0, 0, 0.312], ["O", "2c", 0.5, 0.5, 0], ["O", "4j", 0.5, 0, 0.2043]], "relaxed_in": "r²SCAN+U (U = 1.7 eV on Mn)", "starting_structure": "a measured one from the Crystallography Open Database"}, "ground_state": {"method": "r²SCAN+U", "program": "dft", "energy_above_hull_meV_per_atom": 0, "magnetic_order": "antiferromagnetic"}, "notes_on_the_results": {"notes": ["By Löwdin's projections, Mn's d orbitals hold 5.27 electrons, and dxy + dx²−y² − (dxz + dyz)/2 − dz² is +0.03, with z along the axis of Vzz. These counts move charge from anions to cations, so they compare only between sites with like neighbours, and to about 0.03 electron. A positive imbalance makes Vzz more positive, but uneven p orbitals, which aren't counted, often outweigh it.", "The remaining notes are on the crystal's structure and ground state.", "In its magnetic order, a distortion strains the crystal by up to 0.4%, which is averaged out in the structure that is given."]}, "run_times": {"this_property": ["r²SCAN+U single point with electric field gradients (12 atoms, 288 k-points, spin-polarised): 27 s on 16 vCPUs (AMD EPYC).", "r²SCAN+U single point (12 atoms, 288 k-points, spin-polarised): 28 s on 16 vCPUs (AMD EPYC).", "Together these used 15 vCPU-minutes."]}}